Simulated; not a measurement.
{"formula": "CoPd12Au3", "space_group": "P4/mmm", "property": "plasma frequency and Fermi velocity", "method": {"name": "r²SCAN", "program": "The DFT code and BoltzTraP2 26.3.1", "known_error": "In our tests on 28 metals, its plasma frequencies missed the measured ones by 13% in the median and were mostly too high, most of all in the magnets Fe and FeSn, at 1.7 and 2.6 times the measured."}, "notes": ["The sums over the Fermi surface are at 300 K, without spin–orbit coupling. The plasma frequency is Drude's, unscreened. All electrons are taken to have one mean free path λ, which isn't calculated. Correlations that make electrons heavier are left out.", "These are the figures of the magnetic order that is given, and can change much with that order.", "The remaining notes are on the crystal's structure and ground state.", "r²SCAN puts the magnetic metals Cr, Fe and Co too low in energy beside many of their compounds, so one that has been made can seem unstable, most of all where that element is among its competing phases.", "r²SCAN can give a metal moments that are too large, or that the real one lacks, and can choose the wrong order."], "caution": "Some of these results are doubtful; see the notes after them.", "structure": {"cell": {"a": 3.931, "c": 15.779}, "sites": [["Co", "1a", 0, 0, 0], ["Pd", "1c", 0.5, 0.5, 0], ["Pd", "1d", 0.5, 0.5, 0.5], ["Pd", "2h", 0.5, 0.5, 0.2451], ["Pd", "4i", 0, 0.5, 0.1173], ["Pd", "4i", 0, 0.5, 0.3729], ["Au", "1b", 0, 0, 0.5], ["Au", "2g", 0, 0, 0.2457]], "relaxed_in": "r²SCAN", "starting_structure": "a calculated one from the Alexandria database"}, "values": {"plasma_frequency_eV": 5.3, "rms_fermi_velocity_1e5_m_per_s": 4.06, "resistivity_times_mean_free_path_1e-16_ohm_m2": 9.25, "lowest_plasma_frequency_eV": 5.08, "highest_plasma_frequency_eV": 5.41, "resistivity_times_mean_free_path_along_best_axis_1e-16_ohm_m2": 9.01, "resistivity_times_mean_free_path_along_worst_axis_1e-16_ohm_m2": 9.78, "spin_polarisation_of_current_percent": 27}, "ground_state": {"method": "r²SCAN", "program": "dft", "energy_above_hull_meV_per_atom": 9, "magnetic_order": "ferromagnetic", "kind_of_order_is_decided_in_this_method": false}, "notes_on_the_results": {"notes": ["The plasma frequency is 5.41 eV in the ab plane and 5.08 along c, with a root mean square of 5.30.", "The resistivity times λ is 9.01 × 10⁻¹⁶ Ω m² in the ab plane and 9.78 along c, with a harmonic mean of 9.25.", "The mean plasma frequency is 4.22 eV for the majority spin and 3.21 eV for the minority spin, which add in squares. In these sums the two spins have 0.29 and 0.70 states per eV and atom, with root-mean-square velocities of 5.96 and 2.92 × 10⁵ m/s. With one relaxation time, the current's spin polarisation is 27%, in favour of the majority spin.", "A check of the slopes at some points suggests that the interpolation makes the plasma frequency about 5% too low.", "The remaining notes are on the crystal's structure and ground state.", "The magnetic order is undecided, since the states that were compared may fill their orbitals differently."]}, "run_times": {"this_property": ["r²SCAN single point with band energies, 79 runs (16 atoms, 864 k-points, spin-polarised): from 56 s (bands at 196 k-points) to 4.8 min (bands at 250 k-points) on 16 vCPUs, summing to 3.3 h.", "BoltzTraP2, band interpolation and Boltzmann transport, 5 runs (16 atoms): from 15 s (35 bands, 44 irreducible k-points) to 36 s (36 bands, 1,377 irreducible k-points) on 4 vCPUs (AMD EPYC), summing to 2.0 min.", "BoltzTraP2, band interpolation and Boltzmann transport, 2 runs (16 atoms, 36 bands): 2.1 min (3,750 irreducible k-points) and 9.9 min (10,008 irreducible k-points) on 32 vCPUs (AMD EPYC).", "Together these used 59 vCPU-hours."]}}